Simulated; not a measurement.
{"formula": "ScF3", "space_group": "Pm-3m", "property": "point defect", "of": {"defect": "Hf on Sc's site"}, "method": {"name": "r²SCAN supercell at one k-point, searched from several starting structures in PBEsol, relaxed in VASP, given its energies by single points in our DFT code, corrected for its size, and set against HSE06's band edges", "program": "VASP 6.6.1 for the supercells' structures, with our DFT code for their energies, our DFT code for the band edges and the permittivity, and pydefect 0.10.1 for the correction", "known_error": "Twenty donors' levels were 0.15 eV from measured ones on average, but the seven deeper than 0.1 eV were 0.4 off and the worst 1.4; formation energies were 0.5 eV off for Schottky and Frenkel pairs, nearly all in halides, and a like calculation of neutral oxygen vacancies was 0.8 eV off. All those tests but the oxygen vacancies' had VASP's energies for the supercells, and not our DFT code's. The cells weren't relaxed again in our DFT code, which would usually change the energies only slightly. A capture's relaxation and emission peak are more sensitive to that."}, "notes": ["Charges from +1 to −1 were calculated, in a supercell of 48 atoms whose images lie 9.9 Å apart. There, at one mean-value k-point, away from Γ, VASP relaxed nine defect structures with PBEsol, and then, with r²SCAN, the best at each charge that the defect held. A relaxation stops, often at its first step in the second functional, once it is predicted to gain under 4 meV more in the first or 8 meV in the second, and that gain is counted. One that runs out of steps may have up to 50 meV left. The size correction (after Kumagai and Oba) uses a static permittivity of 7.4.", "Spin–orbit coupling is left out, though it is strong in the 5d shell of Hf, so any level or spin that involves that shell is less sure.", "The remaining notes are on the crystal's structure and ground state.", "The gap of a halide in r²SCAN is typically 25 to 35% too narrow, by our tests."], "caution": "Some of these results are doubtful; see the notes after them.", "structure": {"cell": {"a": 4.03}, "sites": [["Sc", "1a", 0, 0, 0], ["F", "3d", 0.5, 0, 0]], "relaxed_in": "r²SCAN", "starting_structure": "a calculated one from the Materials Project"}, "values": {"host_band_gap_eV": 8.8, "stable_charges": [1, 0], "further_charges_may_be_stable": true, "transition_levels": [{"charges": "+1/0", "above_valence_band_eV": 7.47, "below_conduction_band_eV": 1.32, "kind": "electron localised at the defect"}], "formation_energy_with_fermi_level_at_valence_band_top_eV": {"+1": -6.92, "0": 0.55}, "formation_energy_with_fermi_level_in_mid_gap_eV": -2.52, "growth_for_these_energies": {"favours_the_defect": "most", "chemical_potentials_from_elements_at_0_K_eV": {"Hf": 0.0, "Sc": -1.76}, "in_equilibrium_with": ["elemental Hf", "solid HfF₄ from the Materials Project"]}, "unpaired_electrons": {"+1": 0, "0": 1}, "capture_of_a_carrier": {"charge_before": 0, "captures": "hole", "zero_phonon_line_eV": 7.48, "relaxation_energy_eV": 1.46, "mean_phonon_energy_meV": 79, "huang_rhys_factor": 18.7, "classical_barrier_to_nonradiative_capture_eV": 6.17, "emission_peak_if_radiative_eV": 6.01, "emission_width_at_300_K_eV": 0.84}}, "ground_state": {"method": "r²SCAN", "program": "our DFT code", "energy_above_hull_meV_per_atom": 0, "magnetic_order": "none"}, "notes_on_the_results": {"notes": ["Aligned by the mean electrostatic potential, HSE06's valence-band top lies 1.04 eV below r²SCAN's, and its conduction-band bottom 0.73 eV above r²SCAN's, whose gap is 7.03 eV with the supercell's settings. Unless it is said below, a deep level stays put while those edges move, so its depth changes by that edge's shift.", "The formation energies and levels are from single points in our DFT code with r²SCAN, at the same k-point, on the structures that VASP relaxed: the perfect cell's and the defect's at a charge of +1, and also as the trapped electron distorts it. The elements' energies are our DFT code's too, as the chemical potentials are. The structures, the spins, the orbitals that decide which states count and the relaxation that follows a capture are VASP's. So are r²SCAN's own gap and band edges above, and the energy by which the perfect crystal traps a carrier, which therefore compares only roughly with the energies here.", "At the level (+1/0) the electron is localised on a single Sc (one with 6 F neighbours). Its energy is taken from the orbital that it fills, in the distorted cell with that orbital empty, since r²SCAN would spread it out, and moves with the conduction-band bottom from r²SCAN to HSE06. It isn't known whether the defect can turn negative, since no starting structure put a second electron into the first one's distortion.", "At a charge of +1, it has 6 F at 1.99 Å, where Sc had 6 F at 2.02 Å. At a charge of 0 the defect has the localised electron. 91% of its orbital is on one Sc. The Sc's 6 bonds to F, of 1.97 to 2.09 Å, lengthen by between 0.07 and 0.13 Å.", "At a charge of 0 the defect can capture a hole from the valence-band top, which frees 7.48 eV. The atoms then move, by 1.6 amu^½ Å in mass-weighted distance, and give 1.46 eV to phonons, so the emission peaks at 6.01 eV. Of that relaxation, 0.66 eV is the correction for the cell's size, mostly for the ions' polarisation beyond it. The motion and its forces are only those within the cell. By the forces that set off that motion, the phonons' mean energy is 79 meV, and so the Huang–Rhys factor is 19. That makes the band 0.80 eV wide at half its height in the cold, and 0.84 eV at 300 K. The two states' parabolas cross 6.2 eV up, which is the classical barrier to capture without light. Any error in HSE06's gap passes into these energies. Stiff modes rule the phonons' mean energy, so the Huang–Rhys factor is a lower bound. This isn't the light of a transition within Hf's own d or f shells, which wasn't calculated. The hole is taken from its band's edge, though by this method it first traps itself in this crystal, by 1.77 eV, which would lower the zero-phonon line by as much. In our tests in GaN, this method's emission peaks were 0.15 to 0.9 eV too low.", "Where Hf has a partly filled d or f shell, its levels are less sure, since r²SCAN misplaces such a shell. At a charge of −1 the extra electrons spread widely from each of the search's usual starting structures that settled in PBEsol, whose conduction band lies too low. So three distorted starting structures were relaxed again at a k-point where that band lies 0.07 eV higher. None gave a settled structure with those electrons localised in the gap. A DX centre isn't ruled out.", "By this method an electron also traps itself in the perfect crystal, by 0.89 eV, so no more than the rest of its depth binds it to the defect.", "F₂ is taken as no richer than at 1000 K and 1 bar, and all else is at 0 K. With the Fermi level less than 6.92 eV above the valence-band top its energy is below zero, so it would form until it had pushed the Fermi level back.", "Only the nearest neighbours are listed, so longer bonds may be left out. HSE06 often makes so wide a gap too narrow, by a few tenths of an eV or, in the widest, by over 2 eV, so levels may lie further from one edge or both than is given, and one just inside the true gap may be missed. The edges' error also passes into the formation energies of charged states, and of those with a shallow or localised carrier.", "The remaining notes are on the crystal's structure and ground state.", "The crystal's relaxation began in space group R32 with 4 atoms in the primitive cell, and ended within 0.03 Å of the higher symmetry of space group Pm-3m."]}, "run_times": {"this_property": ["Our DFT code, r²SCAN single point (4 atoms, 128 k-points): 5 s on 4 vCPUs (AMD EPYC).", "Our DFT code, HSE06 single point with band energies (4 atoms, 5×5×5 k-mesh, bands at 1 k-point): 17 s on 16 vCPUs (AMD EPYC).", "Our DFT code, r²SCAN single point with band energies (4 atoms, 7×7×7 k-mesh, bands at 4 k-points): 3 s on 4 vCPUs (AMD EPYC).", "Our DFT code, r²SCAN DFPT Γ-point phonons, permittivity and Born charges with their ground state (4 atoms, 128 k-points, further k-points of its own for the field's response): 9 s on 4 vCPUs (AMD EPYC).", "pydefect, finite-size charge corrections, 15 runs: 2 to 4 s each on 4 vCPUs (AMD EPYC), summing to 42 s.", "Our DFT code, r²SCAN single point, 3 runs (48 atoms, 1 k-point): from 9 s to 27 s (charged cell) on 4 vCPUs (Intel Xeon), summing to 56 s.", "Our DFT code, r²SCAN single point with band energies (4 atoms, 7×7×7 k-mesh, bands at 22 k-points): 7 s on 4 vCPUs (Intel Xeon).", "Its runs, timed or not, include those on the perfect crystal, and any on an element, but not those behind its hull of competing phases."]}}